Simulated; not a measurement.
{"formula": "LaFeGaAl2", "space_group": "P4/mmm", "property": "relaxed structure and formation energy", "method": {"name": "r²SCAN", "program": "dft", "known_error": "On magnetic metals in our tests, it missed measured formation enthalpies by 0.08 eV per atom and volumes by 2% on average. Its competing phases and elements may have used any of our builds. Put on one zero, their energies agreed within 0.13 meV per atom in nine of ten, but about one magnetic run in fifty ended in another state."}, "notes": ["A learned potential took the relaxation's first steps, and DFT finished it. No distortion of lower symmetry was looked for, except any that an order of spins or orbitals brings, so the crystal may be unstable against one.", "The hull is built from a list of measured and predicted phases of these elements, in the same method. Most of those were relaxed by a learned potential and then loosely by DFT, which in a few left the potential's cell as it was.", "In our tests the cohesive energies of 22 transition metals missed by 0.4 eV per atom on average, and a compound carries its elements' errors in proportion.", "The states at the Fermi level are averaged over about 0.1 eV.", "Our list of phases has no other structure of this formula, so none was compared.", "r²SCAN puts the magnetic metals Cr, Fe and Co too low in energy beside many of their compounds, so one that has been made can seem unstable, most of all where that element is among its competing phases. In our tests, the formation energies of CoSb, Co₂P, Zr₂Co, HfCo₂, FeGe, FeSi and Cr₃Si lay about 0.1 to 0.2 eV per atom above measured ones, but those of Pt's alloys with Cr or Fe (CrPt₃, FePt, FePt₃ and Fe₃Pt) lay about as far below.", "r²SCAN can give a metal moments that are too large, or that the real one lacks, and can choose the wrong order."], "structure": {"cell": {"a": 4.586, "c": 4.619}, "sites": [["La", "1a", 0, 0, 0], ["Fe", "1d", 0.5, 0.5, 0.5], ["Ga", "1c", 0.5, 0.5, 0], ["Al", "2e", 0, 0.5, 0.5]], "relaxed_in": "r²SCAN", "before_relaxation": {"source": "a calculated one from the Alexandria database", "space_group": "P4/mmm", "cell": {"a": 4.575, "c": 4.617}, "sites": [["La", "1a", 0, 0, 0], ["Fe", "1d", 0.5, 0.5, 0.5], ["Ga", "1c", 0.5, 0.5, 0], ["Al", "2e", 0, 0.5, 0.5]]}}, "values": {"formation_energy_eV_per_atom": -0.354, "energy_above_hull_meV_per_atom": 162, "cohesive_energy_eV_per_atom": 4.08, "band_gap_eV": 0.0, "states_at_fermi_level_per_eV_per_atom": 0.24, "unenhanced_sommerfeld_coefficient_mJ_per_K2_per_mol_of_atoms": 0.55, "density_g_per_cm3": 5.44, "volume_Å3_per_atom": 19.43, "magnetic_order": "antiferromagnetic", "kind_of_order_is_decided_in_this_method": true, "net_moment_μB_per_formula_unit": 0.0, "dimensions_of_bonding": 3, "is_polar": false, "nearest_neighbours_Å": {"Fe–Al": 2.29, "Fe–Ga": 2.31, "La–Ga": 3.24}, "neighbours": {"La": "4 Ga at 3.24 Å and 8 Al at 3.25 Å [cuboctahedron]", "Fe": "4 Al at 2.29 Å and 2 Ga at 2.31 Å", "Ga": "2 Fe at 2.31 Å (180° apart), 4 La at 3.24 Å and 8 Al at 3.25 Å", "Al": "2 Fe at 2.29 Å (180° apart), 4 Al at 3.24 Å, 4 La at 3.25 Å and 4 Ga at 3.25 Å"}, "shortest_distances_of_other_pairs_Å": {"La–Fe": 3.98}, "lowest_mixture_of_other_formulas": [{"formula": "LaGaAl", "space_group": "P-6m2", "share_of_atoms": 0.45, "formation_energy_eV_per_atom": -0.691, "structure_is_by_analogy": true}, {"formula": "LaFe4Al8", "space_group": "I4/mmm", "share_of_atoms": 0.325, "formation_energy_eV_per_atom": -0.335, "structure_is_from": "the Materials Project"}, {"formula": "Fe2Al", "space_group": "P-3m1", "share_of_atoms": 0.15, "formation_energy_eV_per_atom": -0.227, "structure_is_from": "Alexandria"}, {"formula": "LaGa2", "space_group": "P6/mmm", "share_of_atoms": 0.075, "formation_energy_eV_per_atom": -0.819, "structure_is_from": "the Materials Project"}], "energy_above_that_mixture_meV_per_atom": 162}, "notes_on_the_results": {"notes": ["The formation energy is relative to double hcp La, ferromagnetic bcc Fe, α-Ga and fcc Al.", "Its electrons could fill whole bands, but these overlap the next by at least 0.72 eV."]}, "run_times": {"relaxation_and_ground_state": ["The learned potential PET-OMat, first guess at the structure, which DFT may not use (5 atoms): 12 s on 4 vCPUs (AMD EPYC).", "r²SCAN single point, 18 runs: from 4 s (5 atoms, 432 k-points, light settings) to 18 s (10 atoms, 216 k-points, spin-polarised, light settings) on 4 vCPUs, summing to 3.2 min.", "r²SCAN single point, 2 runs (10 atoms, spin-polarised): 14 s (448 k-points) and 15 s (486 k-points) on 16 vCPUs.", "r²SCAN relaxation, 2 runs (5 atoms, spin-polarised): 28 s (320 k-points, 7 steps) and 29 s (392 k-points, 5 steps) on 4 vCPUs (Intel Xeon).", "r²SCAN relaxation, 2 runs (10 atoms, spin-polarised): 11 s (192 k-points, 6 steps) and 14 s (196 k-points, 5 steps) on 16 vCPUs.", "r²SCAN single point with band energies (10 atoms, 448 k-points, bands at 203 k-points, spin-polarised): 19 s on 16 vCPUs (AMD EPYC).", "Together these used 37 vCPU-minutes."]}}